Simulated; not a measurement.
{"formula": "CeO2", "space_group": "Fm-3m", "property": "point defect", "of": {"defect": "interstitial Fe"}, "method": {"name": "DD-RSH-CAM supercell at one k-point, with the atoms relaxed from where r²SCAN left them after a search in PBEsol, and corrected for its size, with r²SCAN's changes of energy in a larger supercell of 117 atoms", "program": "VASP 6.6.1, with our DFT code for the band gap and the permittivities, and pydefect 0.10.1 for the correction", "known_error": "Only four levels of V to Ni in semiconductors were checked, which were 0.5 eV from measured ones on average and up to 1.2; those tests had no larger supercell and no relaxation in the hybrid. This method failed a later check on impurities of many sorts, though it would have passed without the cases in Ge. It missed 6 of 24 measured levels, and we allowed at most a fifth. With each missed one put at a band edge, it was off by 19% of the gap on average, and a guess of mid-gap by 28%. That leaves out 82 more, which it hadn't settled or hadn't been run for. Of the 17 in hosts other than Ge it missed 3, and was off by 14%, against that guess's 25%."}, "notes": ["Only its likeliest places were calculated, so a lower one may have been missed.", "The remaining notes are on the crystal's structure and ground state.", "The gap in r²SCAN is typically 20 to 30% too narrow, by our tests."], "caution": "Some of these results are doubtful; see the notes after them.", "values": {"stable_charges": null, "transition_levels": null}, "structure": {"cell": {"a": 5.438}, "sites": [["Ce", "4a", 0, 0, 0], ["O", "8c", 0.25, 0.25, 0.25]], "relaxed_in": "r²SCAN", "starting_structure": "a measured one from the Crystallography Open Database"}, "ground_state": {"method": "r²SCAN", "program": "our DFT code", "energy_above_hull_meV_per_atom": 0, "magnetic_order": "none"}, "notes_on_the_results": {"notes": ["Charges from +4 to 0 were calculated, in a supercell of 60 atoms whose images lie 10.2 Å apart. There, at one mean-value k-point, away from Γ, VASP relaxed 23 defect structures with PBEsol, and then, with r²SCAN, the best at each charge that the defect held. A relaxation stops, often at its first step in the second functional, once it is predicted to gain under 4 meV more in the first or 8 meV in the second, and that gain is counted. One that runs out of steps may have up to 50 meV left. The size correction (after Kumagai and Oba) uses a static permittivity of 29.", "VASP then relaxed the perfect cell and five of the defect's structures in DD-RSH-CAM, on the same lattice. The perfect cell's atoms hardly moved. The valence-band top is the perfect cell's highest level, moved by r²SCAN's step from its k-point to the true top, and the gap of 4.9 eV is DD-RSH-CAM's by our DFT code. DD-RSH-CAM's share of exact exchange falls from 100% at short range to 14% at long range, which is the inverse of the crystal's electronic permittivity, and is half way between at 0.3 Å. Where a band edge is made of f levels, DD-RSH-CAM's gap can be far too wide. In our tests of CeO₂ and ThO₂, whose f shells are empty, it is 5.0 and 7.3 eV, where HSE06 gives 3.6 and 6.1.", "With r²SCAN, VASP also relaxed the states that are stable or nearly so in a larger supercell, of 117 atoms whose images lie 12.8 Å apart, and corrected them likewise. That changed their energies by +0.14 eV at +4, +0.09 eV at +3, +0.04 eV at +2 and −0.01 eV at +1. DD-RSH-CAM wasn't run in that cell, and its energies at those charges are given the same changes.", "Its levels in DD-RSH-CAM aren't settled, since not every run finished soundly.", "Counting from the valence-band top, the study from r²SCAN's energies, in HSE06's gap of 3.5 eV, has (+4/+3) at 0.91 eV; (+3/+2) at 1.43 eV; (+2/+1) at 1.92 eV; (+1/0) not settled. That puts (+4/+3) 2.61 eV, (+3/+2) 2.08 eV and (+2/+1) 1.59 eV below HSE06's conduction-band bottom.", "These further numbers aren't settled. By DD-RSH-CAM's own states, at +4, +3, +2 and +1, (+4/+2) lies 1.68 eV above the valence-band top, and (+2/+1) lies 1.29 eV below the conduction-band bottom.", "This defect has settled charges or levels only in r²SCAN, so no other functional confirms them.", "Across a series of dopants between the atoms in this crystal, r²SCAN, HSE06 and DD-RSH-CAM mostly agree on the trend of the levels that all three give as values. Among 6 dopants, 20 pairs of those levels have the same charges and lie at least 5% of the gap apart in some functional, and all three put 16 of these pairs in the same order. That leaves out any level that one of them doesn't settle, on which they may agree less."]}, "run_times": {"this_property": ["Our DFT code, r²SCAN DFPT permittivity and Born charges with their ground state (3 atoms, 7×7×7 k-mesh, 8×8×8 k-mesh for the field's response in a reduced basis, 12×12×12 k-mesh for the sum of the electric susceptibility): 22 s on 4 vCPUs (AMD EPYC).", "Our DFT code, RPA@r²SCAN dielectric matrix at one q-point with its ground state (3 atoms, 2×2×2 k-mesh, 361 empty bands, 150 eV screening cutoff): 4 s on 4 vCPUs (Intel Xeon).", "Our DFT code, DD-RSH-CAM single point (3 atoms, 6×6×6 k-mesh): 6 s on 16 vCPUs (AMD EPYC).", "Our DFT code, DD-RSH-CAM's screened stand-in single point with band energies (3 atoms, 6×6×6 k-mesh, bands at 4 k-points): 14 s on 16 vCPUs (AMD EPYC).", "Our DFT code, r²SCAN single point (3 atoms, 6×6×6 k-mesh): 2 s on 4 vCPUs (AMD EPYC).", "Our DFT code, HSE06 single point with band energies (3 atoms, 6×6×6 k-mesh, bands at 4 k-points): 15 s on 16 vCPUs (AMD EPYC).", "Our DFT code, r²SCAN single point with band energies (3 atoms, 432 k-points, bands at 4 k-points): 3 s on 4 vCPUs (AMD EPYC).", "Our DFT code, r²SCAN DFPT Γ-point phonons, permittivity and Born charges with their ground state (3 atoms, 7×7×7 k-mesh, 8×8×8 k-mesh for the field's response in a reduced basis, 12×12×12 k-mesh for the sum of the electric susceptibility): 41 s on 4 vCPUs (AMD EPYC).", "pydefect, finite-size charge corrections, 36 runs: 2 to 3 s each on 4 vCPUs, summing to 81 s.", "Its runs, timed or not, include those on the perfect crystal, and the semilocal search for the defect's structures."]}}